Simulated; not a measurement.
{"formula": "Ba3Pd2Sn4", "space_group": "C2/m", "property": "orbital make-up of the electronic states", "method": {"name": "r²SCAN, with Löwdin's projections of the states", "program": "our DFT code", "known_error": "In our tests on 61 crystals, our DFT code and VASP agreed within 0.05 eV on a centre and 1 point on a share nine times in ten, but another choice of orbitals often changes a share by 10 to 60% of itself, and typically moves a centre by 0.1 eV, or by 0.3 for an early metal's d and 0.7 for a metal's p."}, "notes": ["Our DFT code projects the states on free atoms' orbitals, made orthogonal by Löwdin's method, and our own script averages over energy, so counts and shares are approximate.", "A shell's centre is the mean energy of the middle 80% of its filled states, over all its element's atoms, and its marks are the means around their 10% and 90% points. Its count includes its share of the bonds, so a formally empty shell has one too.", "Energies are from the Fermi level, and states are counted down to −12 eV, or −17 for Ba 5p, Sn 5s and Sn 5p. A shell may have gaps between its marks, so its centre is a mean and needn't be a level. Weight in a distant band can pull a mark far out, and the centre too.", "Densities of states are of both spins, and are converged to about 5%, except beside narrow peaks and in dips. Those at the Fermi level are averaged over about 0.1 eV, so beside a steep edge they take in its tail.", "The rest of the states lies in shells that aren't named, such as most elements' outer s, or in no orbital, as between the atoms. Most metals' empty p shells aren't projected on, so their neighbours' counts and shares take in part of that weight.", "The empty d shell of Ba is projected on for the shares, and not for the counts.", "The d shell of Ba is wide enough to take in part of the neighbours' states, so its weight at the Fermi level can be too high.", "These states are calculated without spin–orbit coupling, which would split Ba 5p and Sn 5p."], "structure": {"cell": {"a": 13.191, "b": 4.602, "c": 9.703, "beta": 97.75}, "sites": [["Ba", "2a", 0, 0, 0], ["Ba", "4i", 0.3296, 0, 0.3432], ["Pd", "4i", 0.3933, 0, 0.7224], ["Sn", "4i", 0.0507, 0, 0.377], ["Sn", "4i", 0.2761, 0, 0.9243]], "relaxed_in": "r²SCAN", "starting_structure": "a calculated one from the Alexandria database"}, "values": {"filled_shells": {"Ba 5p": {"electrons_per_atom": 6.0, "centre_eV": -13.75, "lower_mark_eV": -13.9, "upper_mark_eV": -13.6}, "Pd 4d": {"electrons_per_atom": 9.5, "centre_eV": -2.72, "lower_mark_eV": -3.5, "upper_mark_eV": -1.7}, "Sn 5s": {"electrons_per_atom": 1.6, "centre_eV": -7.14, "lower_mark_eV": -8.7, "upper_mark_eV": -3.2}, "Sn 5p": {"electrons_per_atom": 3.2, "centre_eV": -1.92, "lower_mark_eV": -5.3, "upper_mark_eV": -0.3}}, "states_at_the_fermi_level_per_eV_per_atom": 0.51, "mean_states_per_eV_per_atom_in_ranges_from_the_fermi_level": {"−1.5 to 0 eV": 0.65, "−0.3 to 0 eV": 0.62, "0 to 0.3 eV": 0.56, "0 to 1.5 eV": 0.46}, "shares_at_the_fermi_level_percent": {"Sn 5p": 52, "Ba 5d": 28, "Pd 4d": 11, "Sn 5s": 3, "the rest": 7}, "states_at_the_fermi_level_per_eV_per_atom_of_its_element": {"Ba 5d": 0.42, "Pd 4d": 0.24, "Sn 5s": 0.03, "Sn 5p": 0.6}}, "ground_state": {"method": "r²SCAN", "program": "our DFT code", "energy_above_hull_meV_per_atom": 50, "magnetic_order": "none"}, "notes_on_the_results": {"notes": ["Within 1.5 eV of the Fermi level the density of states, per eV and atom and averaged over about 0.1 eV, is highest (0.73) at −0.55 eV. Within 1.5 eV of the Fermi level it is lowest (0.23) at +0.80 eV."]}, "run_times": {"this_property": ["Our DFT code, r²SCAN single point with density of states, 2 runs (9 atoms, 256 k-points, 1,575-point k-mesh for the density of states): 52 to 63 s each on 16 vCPUs (AMD EPYC).", "Of these, the runs added for the analysis of the shells (methods run: r²SCAN) used 14 vCPU-minutes.", "Of these, the runs added for the analysis of the Fermi level (methods run: r²SCAN) used 17 vCPU-minutes.", "A calculation may also rest on runs that weren't added for it."]}}